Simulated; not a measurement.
{"molecule": "S(O)H", "what": "The cross section and rate for the ionisation of hydridooxosulfur by electrons, with its polarisability, in the gas", "formula": "HOS", "about": "Each species is calculated as one molecule in vacuum, in its lowest form found. Molecules are chosen to fill series, and some have never been made.", "series": ["The ions of M(O)H, in the gas", "The ions of S(O)X, in the gas", "The ions of SOₙH, in the gas", "The ions of S(O)Hₙ, in the gas"], "method": {"structure": "The lowest form found of the neutral, a doublet, from starts that the learned potential OrbMol-v2 proposed. It was relaxed in ωB97X-D3(BJ), in PySCF.", "cross_section": "The binary-encounter-Bethe (BEB) model of Kim and Rudd (Phys. Rev. A 50, 3954), a formula with no fitted constant, on the binding and kinetic energies of Hartree–Fock orbitals from PySCF 2.15.1. Those are in def2-TZVP. The level with the largest share (90%) of the orbital that ωB97X-D3(BJ)'s ion lacks is moved to ωB97M-V's vertical ionisation energy, as is any that lies above that, and the others keep Hartree–Fock's energies, which are often too deep. The rates depend strongly on those levels, so they're rougher than the peak. It's the total over all the ions that a collision gives, but leaves out excitation followed by autoionisation. Orbitals of like energies are listed together. Atoms beyond Ne have that basis uncontracted, and SBKJC core potentials, after Huo and Kim (Chem. Phys. Lett. 319, 576). Ionisation from those cores is left out.", "on_G₀W₀'s_levels": "The same sum, on ωB97X-D3(BJ)'s orbitals in that basis, with their binding energies from PySCF's G₀W₀ (density-fitted, by analytic continuation), and with no level moved. Each estimates a band of the photoelectron spectrum, without spin–orbit coupling, though beyond about 20 eV a real band often breaks up into satellites. Levels that DFT puts deeper than 40 eV only keep DFT's energies, and are marked so. A level's make-up is Löwdin's, in the free atoms' orbitals. Each spin has levels of its own, which only roughly stand for the ion's multiplets.", "dipole_and_polarisability": "ωB97M-V without its VV10 term, in PySCF, with all electrons in x2c-TZVPPall and diffuse functions. The polarisability is the electronic part alone, from the dipole in small static fields."}, "checks_against_measurements": ["On 13 measured peak cross sections of main-group molecules (etchants, CO2 and halides of Si, Ga, Ge and Sn), BEB on Hartree–Fock's levels is off by a mean of 1.54 Å² (20.6%), and it misses the limits that were set beforehand (20% in values, 50% in their differences, and 85% of those with the right sign). Its mean signed error is -9.8%, and its largest is 3.71 Å². Its differences between related molecules are 38% off, and 10 of the 11 that are clearly not zero have the right sign. On those 13, BEB on G₀W₀'s levels is off by 22.7%, and misses the limits too. On 7 more (alcohols, oxides of nitrogen and C2H2), which are too few to judge, the two are off by 12.5% and 20.6%, or 16.1% and 19.5% with a rough value for SiMe4.", "The rates, and the cross sections away from the peak, aren't checked.", "On 240 measured photoelectron bands up to 20 eV, of 50 small closed-shell molecules with no metal (matched in order), G₀W₀ is off by a mean of 0.24 eV (1.6%) and at most 1.0 eV, which passes the limit of 3% that was set beforehand. On 58 measured first bands of closed shells, many with heavy atoms, G₀W₀ is off by a mean of 0.15 eV (1.3%) and at most 0.5 eV, which passes the limit of 3% that was set beforehand. Radicals' aren't checked.", "On 16 measured polarisabilities (of hydrides, halides, three metallocenes and OsO4), ωB97M-V is off by a mean of 0.31 Å³ (3.6%), which passes the limit of 6% that was set beforehand, as do its trends. It had no case like this one, so this counts as unchecked."], "vertical_ionisation_energy_eV": {"ωB97M-V": 10.11, "PBE0-D3(BJ)": 10.34, "r²SCAN-D4": 10.33, "B2GP-PLYP-D3(BJ)": 10.05, "CCSD(T)": 9.94}, "Hartree–Fock_orbitals_[binding_eV,kinetic_eV,electrons]": [[11.1, 32.5, 1, "moved to the ionisation energy"], [12.1, 42.9, 1], [12.6, 28.3, 1], [12.8, 41.6, 1], [15.8, 47.2, 1], [16.7, 49.5, 1], [17.8, 40.4, 1], [18.3, 44.1, 1], [18.3, 55.7, 1], [24.2, 31.5, 1], [25.9, 28.6, 1], [36.8, 59.5, 1], [39.0, 68.0, 1], [560.7, 794.6, 2]], "BEB_cross_section_Å²": {"12 eV": 0.123, "15 eV": 0.584, "20 eV": 1.5, "30 eV": 3.01, "50 eV": 4.37, "70 eV": 4.74, "100 eV": 4.7, "200 eV": 3.83, "500 eV": 2.29, "1000 eV": 1.4}, "its_peak": {"eV": 80, "Å²": 4.77}, "BEB_rate_coefficient_for_Maxwellian_electrons_m³_per_s": {"kT = 2 eV": {"value": 8.8e-17, "with_the_methods'_highest_and_lowest_ionisation_energies": [8.1e-17, 9.4e-17]}, "kT = 3 eV": {"value": 7.8e-16, "with_the_methods'_highest_and_lowest_ionisation_energies": [7.4e-16, 8.1e-16]}, "kT = 5 eV": {"value": 5.4e-15, "with_the_methods'_highest_and_lowest_ionisation_energies": [5.3e-15, 5.5e-15]}, "kT = 10 eV": {"value": 3e-14, "with_the_methods'_highest_and_lowest_ionisation_energies": [3e-14, 3e-14]}}, "on_G₀W₀'s_levels": {"G₀W₀_levels_[binding_eV,kinetic_eV,electrons,make-up]": [[10.1, 41.7, 1, "62% S 3p, 36% O 2p"], [11.2, 50.1, 1, "62% O 2p"], [11.6, 50.8, 1, "62% O 2p"], [13.4, 36.1, 1, "50% O 2p, 48% S 3p"], [14.6, 46.6, 1, "54% O 2p, 31% S 3p"], [15.2, 45.9, 2, "58% O 2p, 34% S 3p"], [16.3, 37.7, 1, "37% O 2p, 37% S 3p"], [16.7, 38.8, 1, "39% O 2p, 36% S 3p"], [22.0, 31.7, 1, "45% S 3s"], [22.9, 31.1, 1, "49% S 3s"], [31.8, 59.0, 1, "59% O 2s, 21% S 3s"], [32.7, 61.9, 1, "62% O 2s"], [523.6, 793.9, 2, "100% O 1s", "DFT's"]], "BEB_cross_section_Å²": {"12 eV": 0.147, "15 eV": 0.589, "20 eV": 1.67, "30 eV": 3.33, "50 eV": 4.81, "70 eV": 5.2, "100 eV": 5.16, "200 eV": 4.19, "500 eV": 2.5, "1000 eV": 1.53}, "its_peak": {"eV": 80, "Å²": 5.24}, "BEB_rate_coefficient_for_Maxwellian_electrons_m³_per_s": {"kT = 2 eV": 9.4e-17, "kT = 3 eV": 8.5e-16, "kT = 5 eV": 6e-15, "kT = 10 eV": 3.3e-14}, "agreement": "Its first level, at 10.14 eV, is within 1% of ωB97M-V's vertical ionisation energy. Its peak is 10% above that on Hartree–Fock's levels, and its rate at kT = 3 eV is 9% above theirs."}, "in_ωB97M-V": {"dipole_moment_D": 2.32, "mean_polarisability_Å³": 3.84}, "atoms_in_ωB97X-D3(BJ)_Å": "S 0.000 0.000 0.000; O -0.445 -0.292 1.399; H 1.114 -0.777 -0.167", "run_times": ["ωB97X-D3(BJ) relaxations of a neutral species, with its vibrations, and its single points in four functionals and with spin–orbit coupling, and its ions at that structure, its Hartree–Fock orbitals and its dipole in small fields, in PySCF (3 atoms): 50 s on 4 vCPUs (AMD EPYC).", "ωB97X-D3(BJ) single points of a neutral and its cation, with the neutral's Hartree–Fock orbitals and G0W0 levels, in PySCF (3 atoms): 13 s on 4 vCPUs (AMD EPYC)."]}